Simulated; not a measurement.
{"stack_from_the_bottom_up": "Al3Sc(111) | 4 atomic planes of Ru(0001) | Al3Sc(111)", "subject": "The electrical resistance and the adhesion of a thin crystalline layer between two conductors, as at the floor of a via in a chip's wiring.", "series": ["Conductors on both sides of 4 atomic planes of Ru(0001) (what changes is the conductor, and with it the match of the lattices)", "Liners between two crystals of Al3Sc(111) (what changes is the liner, which is one sheet, a film of about 1 nm, or a few such films)"], "method": {"structure": "Plane-wave PAW r²SCAN in our DFT code, at 0 K, with a smooth cutoff centred on 450 eV and no spin–orbit coupling. The slab has 172 atoms and 85 Å², with vacuum beyond it and a dipole correction. Its crystals share one plane lattice, at which each bulk was relaxed along the normal. Each lead's outer planes keep that bulk's spacing, and the upper ones move as one block. The rest was relaxed with 12 k-points in the plane and 0.2 eV of Gaussian smearing, without spin.", "search": "The learned potentials PET-MAD-XS and PET-MAD proposed forms, in 360 relaxations and short anneals. Those varied each crystal's translation and twin, and the number of each lead's atoms at its face (by whole formula units), which come from or go to its bulk. 2 of 2 independent searches ended within 0.01 J/m² of PET-MAD's lowest. r²SCAN relaxed 5 forms, and the lowest that kept both leads' crystals whole is given. The faces, their terminations and orientation, and the repeat were chosen, and not searched. The interfaces were kept sharp, so mixing and reaction weren't tried.", "resistance": "Landauer transmission at zero bias between two semi-infinite perfect crystals, from plane-wave PAW DFT in our DFT code, in r²SCAN, PBEsol and LAK (the meta-GGA of Lebeda, Aschebrock and Kümmel), all on one structure. The junction's potential comes from a slab of 268 atoms, with about 15 Å or more of each crystal, k-points that span 38 Å or more, a Gaussian smearing of 0.1 eV and no search for lower electronic states. Each crystal's potential comes from a bulk run of its own. The plane waves fade out smoothly around 450 eV in r²SCAN, 360 eV in PBEsol and 570 eV in LAK. The conductance per area, G, is averaged over the electrons' energies at 300 K, with the atoms at rest, and is summed over 74 inequivalent k-points in r²SCAN, on a fixed mesh of 12×12. With G₁ and G₂ the perfect crystals' ballistic conductances, the specific resistance is 1/G − (1/G₁ + 1/G₂)/2, a formula that takes the arriving electrons' directions to be randomised. 1 fΩ m² is 10⁻¹⁵ Ω m².", "adhesion": "The work of adhesion parts two materials. A bare lead is left with a perfect, pure face, for which any atoms come from or go to its bulk, and a film stays on its other side. The stack has the same layers from both ends, so only its upper side was parted. Each half keeps the stack's plane lattice, and was shaken and relaxed by r²SCAN, with no search for reconstructions. The energies are single points with 22 k-points and 0.15 eV of smearing, extrapolated to none, each with a search for lower electronic states, which tries other magnetic orders in r²SCAN only. PBEsol and RPBE use r²SCAN's structures, scaled evenly to their own mean volume of the two leads."}, "checks_and_errors": {"resistance": "This method missed its lab check. On sharp joins of 27 pairs of elemental metals, the main method differed from the resistances measured in cold, mostly sputtered multilayers by a factor of 1.8 on average, with 16 too high, and several off by over threefold. A magnet counted by a quarter of the sum of its two spins' resistances. Without the 4 pairs that mix most in those samples the mean factor was 1.6. Where two pairs' measurements differ by over 75%, it ordered them rightly 83% of the time. Through a layer of h-BN it was many orders of magnitude under the one measurement, whose transferred sheet may not have been in clean contact. We found no usable measurement for a conducting liner, a residue or a compound's join. As a second code, SIESTA with TBtrans repeated 88 of our smaller junctions in PBEsol, on the same structures and by the same formula. Of those, 53 had a liner or residue, and 81 were drawn at random. It gave no result on 2 more. It hadn't finished 2 more. Our DFT code's whole resistance differed from SIESTA's by a median 1.9%, and by at most 17%.", "adhesion": "Works of adhesion missed our lab check, on 12 similar pairs, nearly all with Cu. Clean cells at 0 K differed from the measurements, most of which were made hot, by 99% of their size on average (10 too high).", "our_tests_of_these_stacks": "In 12 stacks, longer leads with refined k-points moved the resistance by under 4%, but by 9% through graphene. In eight, denser k-points moved the work by under 1%. Relaxing 4 Å more of each lead moved the work by up to 3%, and the resistance by up to 4% in six joins and by 5, 9 and 21% through three crystalline films. In 11 such stacks drawn at random, a search of twice the effort from another seed found a form over 0.01 J/m² lower once, by 0.08 J/m². The match matters more: Mo(001) | TiN(001) | Mo(001) had about three times the resistance and twice the adhesion with Mo[100] along TiN[110], atom for atom, as with their cube axes aligned, at 8:9 cells. ", "limits": "The film has no vacancies or grain boundaries, and its atoms are at rest, so it lacks a real film's own resistivity, and its resistance needn't rise with its thickness. A real liner is often amorphous, off its formula or oxidised. A small repeat has no widely spaced misfit dislocations, and fixes the crystals' orientation and strain."}, "layers_in_r²SCAN": {"lower Al3Sc": {"crystal": "L12", "surface_cells": 3, "principal_strains_in_the_plane_percent": [-0.9, -0.9], "strain_along_the_normal_percent": 0.3}, "Ru": {"crystal": "hcp", "surface_cells": 13, "principal_strains_in_the_plane_percent": [1.8, 1.8], "height_from_its_lowest_atom_to_its_highest_A": 6.35, "mean_and_largest_distance_of_an_atom_from_its_crystal's_site_A": [0.07, 0.23], "least_angle_between_its_closest_rows_and_those_of_the_crystal_below_deg": 16}, "upper Al3Sc": {"crystal": "L12", "surface_cells": 3, "principal_strains_in_the_plane_percent": [-0.9, -0.9], "strain_along_the_normal_percent": 0.3, "least_angle_between_its_closest_rows_and_those_of_the_crystal_below_deg": 16, "orientation": "the lower lead's"}, "atoms_added_to_the_lower_and_the_upper_lead's_perfect_face": [0, 0]}, "resistance": {"by_method": {"r²SCAN": {"specific_resistance_fOhm_m2": 2.01, "conductance_per_fOhm_m2": 0.26, "perfect_crystal's_ballistic_conductance_per_fOhm_m2": 0.545, "percent_of_channels_reflected": 52.3, "change_in_the_resistance_on_every_other_k_point_percent": 3.1}, "PBEsol": {"specific_resistance_fOhm_m2": 2.01, "conductance_per_fOhm_m2": 0.2601, "perfect_crystal's_ballistic_conductance_per_fOhm_m2": 0.546, "percent_of_channels_reflected": 52.4, "change_in_the_resistance_on_every_other_k_point_percent": 3.4}, "LAK": {"specific_resistance_fOhm_m2": 2.0, "conductance_per_fOhm_m2": 0.261, "perfect_crystal's_ballistic_conductance_per_fOhm_m2": 0.546, "percent_of_channels_reflected": 52.2, "change_in_the_resistance_on_every_other_k_point_percent": 3.1}}, "range_across_methods_as_percent_of_their_mean": 0.7, "what_it_adds_to_a_via_of_10_by_10_nm_in_r²SCAN_ohm": 20.1}, "adhesion": {"Ru | upper Al3Sc": {"work_of_adhesion_J_m2": {"r²SCAN": 3.9, "PBEsol": 4.09, "RPBE": 3.28}, "work_functions_of_the_parted_faces_in_r²SCAN_eV": {"lower half": 4.92, "upper half": 4.32}}}, "other_low_forms": [{"r²SCAN_energy_over_the_given_form_J_m2": 0.009, "r²SCAN_specific_resistance_fOhm_m2": 2.24}], "with_copper_for_comparison": {"Cu(111) | 4 atomic planes of Ru(0001) | Cu(111)": {"specific_resistance_fOhm_m2": {"r²SCAN": 1.09, "PBEsol": 1.11, "LAK": 1.06}, "work_of_adhesion_J_m2": {"r²SCAN": 3.29, "PBEsol": 3.53, "RPBE": 2.54}}}, "bonds_and_charges_in_r²SCAN": {"lower Al3Sc | Ru": {"spacing_of_the_two_first_layers_A": 2.19, "their_ranges_of_heights_A": [0.21, 0.24], "pairs_of_the_two_materials": {"Al-Ru": {"shortest_A": 2.42, "within_3.19_A": {"per_nm2": 31.7, "mean_A": 2.72}}, "Sc-Ru": {"shortest_A": 2.46, "within_3.48_A": {"per_nm2": 8.2, "mean_A": 2.74}}}, "atoms_at_the_interface": {"lower Al3Sc": {"Al": {"atoms": 9, "mean_bader_charge_e": 0.52}, "Sc": {"atoms": 3, "mean_bader_charge_e": 1.35}}, "Ru": {"Ru": {"atoms": 13, "mean_bader_charge_e": -0.68}}}}, "Ru | upper Al3Sc": {"spacing_of_the_two_first_layers_A": 2.19, "their_ranges_of_heights_A": [0.24, 0.21], "pairs_of_the_two_materials": {"Ru-Al": {"shortest_A": 2.42, "within_3.19_A": {"per_nm2": 31.7, "mean_A": 2.72}}, "Ru-Sc": {"shortest_A": 2.46, "within_3.48_A": {"per_nm2": 8.2, "mean_A": 2.74}}}, "atoms_at_the_interface": {"Ru": {"Ru": {"atoms": 13, "mean_bader_charge_e": -0.68}}, "upper Al3Sc": {"Sc": {"atoms": 3, "mean_bader_charge_e": 1.35}, "Al": {"atoms": 9, "mean_bader_charge_e": 0.52}}}}, "the leads' deeper relaxed planes": {"lower Al3Sc": {"Al": {"atoms": 18, "mean_bader_charge_e": -0.45}, "Sc": {"atoms": 6, "mean_bader_charge_e": 1.27}}, "upper Al3Sc": {"Sc": {"atoms": 6, "mean_bader_charge_e": 1.27}, "Al": {"atoms": 18, "mean_bader_charge_e": -0.45}}}, "net_bader_charge_e_per_nm2": {"lower Al3Sc": 9.9, "Ru": -19.8, "upper Al3Sc": 9.9}}, "structure": {"about": "The relaxed slab. Its first 24 atoms and its next 24 are perfect crystal, which the lower and the upper lead continue.", "cell_A": [[9.9235, 0.0, 0.0], [-4.9617, 8.594, 0.0], [0.0, 0.0, 43.0]], "atoms_A": [["Al", -1.654, 5.729, 8.867], ["Al", 3.308, 2.865, 8.867], ["Al", 8.27, 0.0, 8.867], ["Al", 0.827, 1.432, 8.867], ["Al", 0.827, 7.162, 8.867], ["Al", 5.789, 4.297, 8.867], ["Al", 0.827, 4.297, 8.867], ["Al", 5.789, 1.432, 8.867], ["Al", -4.135, 7.162, 8.867], ["Sc", -1.654, 2.865, 8.867], ["Sc", 3.308, 0.0, 8.867], ["Sc", 3.308, 5.729, 8.867], ["Al", 1.654, 0.0, 6.5], ["Al", 1.654, 5.729, 6.5], ["Al", 6.616, 2.865, 6.5], ["Al", -0.827, 4.297, 6.5], ["Al", 4.135, 1.432, 6.5], ["Al", 4.135, 7.162, 6.5], ["Al", -0.827, 7.162, 6.5], ["Al", 4.135, 4.297, 6.5], ["Al", -0.827, 1.432, 6.5], ["Sc", -3.308, 5.729, 6.5], ["Sc", 1.654, 2.865, 6.5], ["Sc", 6.616, 0.0, 6.5], ["Sc", -0.538, 1.758, 33.881], ["Sc", -0.538, 7.487, 33.881], ["Sc", 4.424, 4.623, 33.881], ["Al", 1.943, 3.19, 33.881], ["Al", 6.904, 0.326, 33.881], ["Al", -3.019, 6.055, 33.881], ["Al", 1.943, 0.326, 33.881], ["Al", 1.943, 6.055, 33.881], ["Al", 6.904, 3.19, 33.881], ["Al", -0.538, 4.623, 33.881], ["Al", 4.424, 1.758, 33.881], ["Al", 4.424, 7.487, 33.881], ["Sc", -3.846, 7.487, 36.249], ["Sc", 1.116, 4.623, 36.249], ["Sc", 6.077, 1.758, 36.249], ["Al", 3.597, 0.326, 36.249], ["Al", 3.597, 6.055, 36.249], ["Al", -1.365, 3.19, 36.249], ["Al", -1.365, 6.055, 36.249], ["Al", 3.597, 3.19, 36.249], ["Al", 8.558, 0.326, 36.249], ["Al", 1.116, 1.758, 36.249], ["Al", 1.116, 7.487, 36.249], ["Al", 6.077, 4.623, 36.249], ["Al", -1.643, 5.742, 16.111], ["Al", 3.043, 2.843, 16.091], ["Al", 8.508, 0.016, 16.059], ["Al", 0.825, 1.428, 16.11], ["Al", 0.937, 7.395, 16.087], ["Al", 5.683, 4.078, 16.061], ["Al", 0.694, 4.505, 16.05], ["Al", 5.781, 1.429, 16.114], ["Al", -3.983, 6.949, 16.097], ["Sc", -1.653, 2.87, 15.9], ["Sc", 3.307, 0.003, 15.941], ["Sc", 3.313, 5.73, 15.974], ["Al", -3.314, 8.571, 13.629], ["Al", 1.659, 5.764, 13.628], ["Al", 6.594, 2.857, 13.606], ["Al", -0.825, 4.324, 13.606], ["Al", 4.115, 1.451, 13.627], ["Al", 4.161, 7.143, 13.628], ["Al", -0.803, 7.17, 13.627], ["Al", 4.104, 4.285, 13.628], ["Al", -0.808, 1.42, 13.607], ["Sc", 6.615, 5.691, 13.631], ["Sc", 1.617, 2.887, 13.626], ["Sc", 6.65, 0.023, 13.627], ["Al", 0.003, 2.868, 11.234], ["Al", 4.96, 0.004, 11.245], ["Al", 4.956, 5.725, 11.246], ["Al", -2.478, 7.162, 11.246], ["Al", 2.479, 4.305, 11.245], ["Al", 7.442, 1.429, 11.234], ["Al", 2.479, 1.431, 11.245], ["Al", 2.488, 7.16, 11.245], ["Al", -2.485, 4.3, 11.235], ["Sc", 0.003, -0.003, 11.264], ["Sc", 0.002, 5.734, 11.264], ["Sc", 4.958, 2.864, 11.264], ["Ru", 1.453, 3.719, 18.252], ["Ru", 4.153, 3.135, 18.225], ["Ru", 6.739, 2.485, 18.201], ["Ru", -0.569, 1.743, 18.207], ["Ru", 2.182, 1.131, 18.215], ["Ru", 4.834, 0.391, 18.218], ["Ru", 2.473, 8.326, 18.254], ["Ru", 5.099, 7.765, 18.219], ["Ru", -2.097, 7.064, 18.22], ["Ru", 0.611, 6.283, 18.214], ["Ru", 3.284, 5.73, 18.437], ["Ru", 5.94, 5.143, 18.263], ["Ru", -1.242, 4.376, 18.201], ["Ru", -0.132, 3.278, 20.313], ["Ru", 2.559, 2.615, 20.33], ["Ru", 5.23, 1.953, 20.32], ["Ru", 7.851, 1.328, 20.314], ["Ru", 0.623, 0.678, 20.328], ["Ru", 3.3, -0.002, 20.353], ["Ru", 0.966, 7.902, 20.35], ["Ru", 3.643, 7.316, 20.369], ["Ru", -3.587, 6.673, 20.329], ["Ru", -0.931, 5.958, 20.344], ["Ru", 1.719, 5.247, 20.363], ["Ru", 4.471, 4.626, 20.36], ["Ru", 7.135, 3.992, 20.31], ["Ru", 1.391, 3.685, 22.42], ["Ru", 4.084, 3.042, 22.38], ["Ru", 6.761, 2.455, 22.399], ["Ru", -0.535, 1.765, 22.397], ["Ru", 2.142, 1.085, 22.421], ["Ru", 4.838, 0.435, 22.435], ["Ru", 2.497, 8.404, 22.429], ["Ru", 5.167, 7.742, 22.42], ["Ru", -2.064, 7.079, 22.437], ["Ru", 0.592, 6.365, 22.44], ["Ru", 3.255, 5.732, 22.389], ["Ru", 6.008, 5.111, 22.386], ["Ru", -1.266, 4.399, 22.405], ["Ru", -0.1, 3.292, 24.529], ["Ru", 2.628, 2.592, 24.53], ["Ru", 5.254, 2.032, 24.495], ["Ru", 7.855, 1.372, 24.531], ["Ru", 0.583, 0.632, 24.534], ["Ru", 3.335, 0.02, 24.542], ["Ru", 0.988, 7.873, 24.548], ["Ru", 3.573, 7.223, 24.526], ["Ru", -3.65, 6.637, 24.497], ["Ru", -0.955, 5.98, 24.549], ["Ru", 1.785, 5.214, 24.487], ["Ru", 4.442, 4.628, 24.313], ["Ru", 7.114, 4.074, 24.535], ["Sc", -0.537, 1.756, 26.809], ["Sc", -0.539, 7.484, 26.85], ["Sc", 4.419, 4.621, 26.775], ["Al", 1.789, 3.405, 26.653], ["Al", 6.913, 0.328, 26.635], ["Al", -2.887, 5.849, 26.698], ["Al", 1.942, 0.329, 26.64], ["Al", 2.05, 6.275, 26.69], ["Al", 6.795, 2.957, 26.661], ["Al", -0.549, 4.612, 26.639], ["Al", 4.184, 1.741, 26.69], ["Al", 4.687, 7.509, 26.66], ["Sc", -3.809, 7.466, 29.123], ["Sc", 1.116, 4.662, 29.119], ["Sc", 6.043, 1.735, 29.121], ["Al", 3.577, 0.338, 29.142], ["Al", 3.627, 6.068, 29.121], ["Al", -1.389, 3.182, 29.122], ["Al", -1.367, 6.029, 29.143], ["Al", 3.57, 3.209, 29.121], ["Al", 8.578, 0.307, 29.122], ["Al", 1.122, 1.781, 29.12], ["Al", 1.137, 7.496, 29.143], ["Al", 6.073, 4.589, 29.121], ["Sc", -2.194, 4.618, 31.485], ["Sc", 2.767, 1.762, 31.485], ["Sc", 2.774, 7.488, 31.485], ["Al", 0.293, 6.052, 31.514], ["Al", 5.243, 3.192, 31.504], ["Al", 0.291, 0.328, 31.504], ["Al", 0.286, 3.191, 31.503], ["Al", 5.251, 0.329, 31.515], ["Al", 5.252, 6.047, 31.504], ["Al", -2.196, 7.484, 31.515], ["Al", 2.775, 4.627, 31.503], ["Al", 7.733, 1.754, 31.504]]}, "run_times": ["r²SCAN relaxation of a bulk crystal, in our DFT code (4 atoms): 8 s on 16 vCPUs (AMD EPYC).", "r²SCAN relaxation of a bulk crystal, in our DFT code (2 atoms): 7 s on 8 vCPUs (AMD EPYC).", "r²SCAN relaxation of the bulk crystals on their common plane lattice, in our DFT code (4 atoms): 51 s on 16 vCPUs (AMD EPYC).", "search for the stack's forms with the learned potentials PET-MAD-XS and PET-MAD, 2 runs (172 atoms): 759 to 1,137 s each on 16 vCPUs (AMD EPYC, Intel Xeon).", "r²SCAN relaxation of the stack, in our DFT code, 5 runs (172 atoms): 39 to 53 s each on one H200.", "r²SCAN single point, in our DFT code, 4 runs (60 to 172 atoms): 26 to 73 s each on one H200.", "r²SCAN relaxation of one of the parted halves, in our DFT code, 2 runs (60 to 112 atoms): 17 to 18 s each on one H200.", "PBEsol relaxation of a bulk crystal, in our DFT code (4 atoms): 8 s on 16 vCPUs (AMD EPYC).", "PBEsol single point, in our DFT code, 3 runs (60 to 172 atoms): 21 to 39 s each on one H200.", "RPBE relaxation of a bulk crystal, in our DFT code (4 atoms): 12 s on 16 vCPUs (AMD EPYC).", "RPBE single point, in our DFT code, 3 runs (60 to 172 atoms): 17 to 40 s each on one H200.", "r²SCAN transmission in our DFT code, 2 runs (268 atoms): 103 to 106 s each on one H200.", "PBEsol transmission in our DFT code (268 atoms): 88 s on one H200.", "LAK transmission in our DFT code (268 atoms): 156 s on one H200."]}